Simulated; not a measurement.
{"formula": "La5AuZn2", "space_group": "I4/mcm", "property": "plasma frequency and Fermi velocity", "method": {"name": "r²SCAN", "program": "The DFT code and BoltzTraP2 26.3.1", "known_error": "In our tests on 28 metals, its plasma frequencies missed the measured ones by 13% in the median and were mostly too high, most of all in the magnets Fe and FeSn, at 1.7 and 2.6 times the measured."}, "notes": ["BoltzTraP2 interpolated the bands from 728 irreducible k-points. The sums over the Fermi surface are at 300 K, without spin–orbit coupling. The plasma frequency is Drude's, unscreened. All electrons are taken to have one mean free path λ, which isn't calculated. Correlations that make electrons heavier are left out.", "These are the figures of the magnetic order that is given, and can change much with that order."], "caution": "The crystal's structure or ground state is in some doubt; see the notes after the results.", "values": {"plasma_frequency_eV": 1.49, "rms_fermi_velocity_1e5_m_per_s": 1.49, "resistivity_times_mean_free_path_1e-16_ohm_m2": 36.7, "lowest_plasma_frequency_eV": 1.35, "highest_plasma_frequency_eV": 1.56, "resistivity_times_mean_free_path_along_best_axis_1e-16_ohm_m2": 33.7, "resistivity_times_mean_free_path_along_worst_axis_1e-16_ohm_m2": 44.5}, "structure": {"cell": {"a": 7.642, "c": 16.189}, "sites": [["La", "4c", 0, 0, 0], ["La", "16l", 0.1724, 0.6724, 0.1514], ["Au", "4a", 0, 0, 0.25], ["Zn", "8h", 0.3844, 0.8844, 0]], "relaxed_in": "r²SCAN", "starting_structure": "a calculated one from the Alexandria database"}, "ground_state": {"method": "r²SCAN", "program": "dft", "energy_above_hull_meV_per_atom": 42, "magnetic_order": "antiferromagnetic"}, "notes_on_the_results": {"notes": ["The plasma frequency is 1.56 eV in the ab plane and 1.35 along c, with a root mean square of 1.49. On their own k-mesh, these sums have 1.14 states per eV and atom at the Fermi level.", "The resistivity times λ is 33.7 × 10⁻¹⁶ Ω m² in the ab plane and 44.5 along c, with a harmonic mean of 36.7.", "The remaining notes are on the crystal's structure and ground state.", "DFT often gives a metal weak moments that the real one lacks, so this one's may not be real."]}, "run_times": {"this_property": ["r²SCAN single point with band energies, 9 runs (16 atoms, 200 k-points, spin-polarised): from 2.4 min (bands at 50 k-points) to 12 min (bands at 728 k-points) on 16 vCPUs, summing to 39 min.", "BoltzTraP2, band interpolation and Boltzmann transport, 5 runs (16 atoms, 24 bands): from 6 s (22 irreducible k-points) to 17 s (728 irreducible k-points) on 4 vCPUs (AMD EPYC), summing to 47 s.", "Together these used 11 vCPU-hours."]}}